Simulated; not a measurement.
{"material": "amorphous Al₅₈Si₂₁La₁₂Ba₉ oxide", "family": "silicate glasses and oxynitrides", "design": {"base": "Al", "second": "Ba", "second_percent": 9, "third": "La", "third_percent": 12, "fourth": "Si", "fourth_percent": 21, "nitrogen": 0}, "nominal_atomic_percent": {"Al": 22.66, "Ba": 3.52, "La": 4.69, "O": 60.94, "Si": 8.2}, "method": "One cell of this glass, which learned potentials quenched from the melt and DFT then relaxed. One cell's values scatter about the glass's. Springs kept the hot anions from pairing. So fast a quench leaves more disorder than a real glass has, and the composition may really crystallise or unmix. VASP then calculated the cells in r²SCAN+rVV10 at one k-point, without spin. A cell counts as relaxed if no force is over 0.15 eV/Å. A learned potential proposes how the ions follow a strain or a field, and directions in which it slides are pinned. That can leave one cell's modulus a fifth too high. The moduli are Voigt's averages, an upper bound. Neighbours are counted within 1.32 times the cation's usual distance to its three nearest anions, and their means are over the cations. The mean bond length averages each kind of bond's median. The formation energy is from the elements' crystals and molecules, whose runs had their own cutoff and k-meshes, with no correction. The electrons' responses are plain r²SCAN's. The spectrum is of independent electrons on a finer mesh, with the empty bands raised by HSE06's shift. Tauc's line is fitted where α is 30,000 to 200,000 per cm, and no gap is given where it ends well below the cells' lowest transitions. The index is at 633 nm, from ε∞ in a finite field, with that spectrum's dispersion.", "check_against_measurements": {"summary": "Against measurements on dense films and bulk glasses of oxides and oxynitrides, this method's mean error, and its root-mean-square error in a change, were: density 1% low and 5% (45 cases); Young's modulus 18% low and 21% (29 cases); index 1% high and 3% (34 cases); dielectric constant κ 3% low and 37% (76 cases); Tauc gap 13% low and 23% (31 cases, and 1 with no value). Over amorphous materials of all sorts, they were 1% high and 2% for 50 bond lengths, and 1% high and 13% for 53 coordination numbers. No formation energy or thermal conductivity was compared.", "properties": {"density": {"bar": "met", "least_change_taken_as_resolved": "12%"}, "Young's modulus": {"bar": "missed, with an error in a change of 21% (23% among films), against a bar of 11% and 64% for predicting no change", "least_change_taken_as_resolved": "26%"}, "refractive index": {"bar": "missed, with an error in a change of 4.1% among films, against a bar of 3.5% and 19% for predicting no change", "least_change_taken_as_resolved": "7%"}, "dielectric constant κ": {"bar": "missed, with an error in a change of 37% (45% among films), against a bar of 15% and 90% for predicting no change", "least_change_taken_as_resolved": "57%"}, "Tauc gap": {"bar": "missed, with an error in a change of 23%, against a bar of 9% and 39% for predicting no change", "least_change_taken_as_resolved": "26%"}, "mean bond length": {"bar": "missed, with an error in a change of 2.7% among films, against a bar of 2% and 22% for predicting no change", "least_change_taken_as_resolved": "4%"}, "mean coordination number": {"bar": "missed, with an error in a change of 13% (15% among films), against a bar of 10% and 69% for predicting no change", "least_change_taken_as_resolved": "17%"}}}, "atoms_in_the_cell": {"Al": 23, "Ba": 4, "La": 5, "O": 62, "Si": 8}, "density_g_per_cm3": 3.657, "youngs_modulus_gpa": 92.229, "mean_coordination": 4.95, "mean_bond_length_angstrom": 2.046, "formation_energy_ev_per_atom": -3.283, "bulk_modulus_gpa": 68.9, "shear_modulus_gpa": 36.114, "failures": [], "structure_from_the_learned_potential": {"cubic_cell_side_angstrom": 11.193, "positions_angstrom": {"Al": [[8.615, 10.556, 0.496], [8.1, 2.415, 4.772], [1.857, 10.841, 4.96], [6.444, 1.91, 7.368], [2.748, 9.713, 2.702], [5.662, 6.59, 6.072], [9.105, 8.728, 4.343], [6.506, 9.748, 10.302], [5.667, 7.085, 9.407], [5.823, 9.286, 7.461], [8.578, 10.916, 8.388], [9.267, 1.835, 1.984], [8.605, 5.862, 9.166], [2.019, 2.891, 0.26], [7.446, 6.498, 4.008], [0.904, 4.355, 2.616], [10.307, 3.952, 0.164], [9.652, 4.411, 3.657], [10.635, 1.452, 6.381], [10.199, 11.08, 4.15], [2.003, 6.996, 1.378], [7.229, 10.996, 5.51], [1.277, 0.987, 2.073]], "Ba": [[4.651, 1.613, 3.417], [3.779, 3.511, 8.145], [9.115, 7.125, 1.153], [0.784, 6.034, 9.074]], "La": [[5.612, 8.424, 2.324], [3.531, 10.595, 10.804], [0.92, 7.339, 4.821], [6.914, 2.034, 10.963], [0.752, 10.525, 8.164]], "O": [[5.652, 0.065, 10.744], [8.355, 4.636, 7.966], [0.915, 5.363, 6.525], [7.432, 9.237, 0.551], [10.488, 4.442, 1.901], [4.541, 4.502, 3.564], [7.093, 9.64, 8.629], [5.818, 3.24, 1.643], [2.985, 6.466, 4.796], [9.189, 6.074, 3.689], [9.67, 5.289, 10.441], [9.535, 7.85, 5.813], [1.402, 10.237, 1.595], [4.684, 5.122, 6.199], [2.914, 0.861, 8.807], [3.481, 3.695, 10.866], [7.565, 0.575, 7.145], [1.272, 9.62, 10.247], [3.16, 8.167, 1.896], [0.653, 2.69, 6.51], [5.591, 7.498, 7.597], [8.667, 10.346, 4.8], [9.689, 7.005, 8.367], [2.647, 3.816, 5.21], [1.71, 2.933, 2.046], [0.702, 3.691, 10.67], [4.336, 10.38, 2.252], [7.241, 6.588, 9.891], [7.304, 5.84, 5.801], [2.223, 9.26, 4.329], [8.332, 0.108, 10.104], [5.746, 7.178, 4.436], [6.093, 9.759, 5.838], [5.188, 8.509, 10.356], [10.164, 0.833, 7.937], [9.084, 3.989, 5.385], [0.54, 7.809, 0.808], [1.497, 5.953, 2.645], [4.731, 5.629, 1.128], [10.18, 9.832, 0.49], [7.015, 3.16, 6.211], [6.166, 2.622, 8.905], [2.241, 0.518, 3.493], [4.536, 5.722, 9.604], [9.671, 9.585, 7.934], [2.664, 11.098, 6.45], [9.544, 1.458, 5.05], [6.828, 1.205, 4.559], [4.405, 10.098, 8.132], [8.613, 3.012, 3.15], [7.822, 8.143, 3.32], [0.239, 11.189, 5.536], [10.734, 0.972, 2.644], [9.271, 2.587, 0.391], [0.227, 4.128, 4.25], [2.081, 1.155, 0.434], [10.601, 9.314, 3.642], [4.807, 1.358, 6.896], [6.809, 5.622, 2.576], [8.136, 0.563, 1.649], [2.476, 6.119, 11.139], [0.519, 8.264, 7.207]], "Si": [[3.78, 0.276, 7.556], [3.707, 5.067, 4.885], [10.062, 8.153, 7.305], [1.057, 4.009, 5.696], [0.515, 9.397, 0.482], [7.975, 4.497, 6.446], [5.534, 4.699, 2.238], [3.845, 5.281, 11.0]]}}, "structure_relaxed_by_dft": {"cubic_cell_side_angstrom": 11.184, "positions_angstrom": {"Al": [[8.607, 10.552, 0.514], [8.081, 2.425, 4.756], [1.842, 10.82, 4.967], [6.423, 1.92, 7.348], [2.746, 9.713, 2.709], [5.656, 6.588, 6.062], [9.099, 8.732, 4.328], [6.521, 9.757, 10.291], [5.672, 7.079, 9.405], [5.815, 9.276, 7.456], [8.559, 10.914, 8.378], [9.261, 1.848, 1.983], [8.612, 5.856, 9.16], [2.045, 2.877, 0.269], [7.448, 6.505, 4.007], [0.911, 4.344, 2.616], [10.318, 3.945, 0.151], [9.647, 4.421, 3.646], [10.603, 1.462, 6.381], [10.183, 11.086, 4.149], [1.992, 6.987, 1.38], [7.213, 10.995, 5.503], [1.28, 0.975, 2.067]], "Ba": [[4.635, 1.605, 3.404], [3.747, 3.511, 8.145], [9.093, 7.109, 1.142], [0.801, 6.059, 9.065]], "La": [[5.599, 8.401, 2.279], [3.529, 10.548, 10.779], [0.923, 7.32, 4.825], [6.908, 2.049, 10.936], [0.734, 10.549, 8.161]], "O": [[5.645, 0.069, 10.741], [8.351, 4.625, 7.966], [0.919, 5.355, 6.522], [7.428, 9.229, 0.555], [10.486, 4.427, 1.896], [4.547, 4.479, 3.557], [7.09, 9.629, 8.614], [5.822, 3.221, 1.635], [2.991, 6.452, 4.792], [9.203, 6.094, 3.686], [9.694, 5.289, 10.423], [9.506, 7.861, 5.81], [1.403, 10.227, 1.586], [4.691, 5.109, 6.193], [2.899, 0.855, 8.81], [3.504, 3.688, 10.875], [7.546, 0.585, 7.137], [1.254, 9.597, 10.223], [3.142, 8.172, 1.876], [0.65, 2.678, 6.502], [5.583, 7.491, 7.597], [8.648, 10.345, 4.79], [9.678, 7.005, 8.359], [2.647, 3.802, 5.203], [1.721, 2.918, 2.056], [0.726, 3.672, 10.668], [4.348, 10.36, 2.268], [7.24, 6.561, 9.9], [7.303, 5.848, 5.801], [2.22, 9.242, 4.334], [8.301, 0.089, 10.105], [5.746, 7.164, 4.422], [6.074, 9.763, 5.838], [5.201, 8.507, 10.359], [10.124, 0.845, 7.941], [9.083, 4.002, 5.375], [0.528, 7.791, 0.808], [1.499, 5.942, 2.648], [4.753, 5.629, 1.133], [10.168, 9.832, 0.487], [7.01, 3.166, 6.198], [6.135, 2.635, 8.884], [2.236, 0.488, 3.488], [4.539, 5.722, 9.599], [9.656, 9.59, 7.929], [2.647, 11.068, 6.458], [9.52, 1.464, 5.044], [6.81, 1.213, 4.553], [4.405, 10.09, 8.14], [8.606, 3.025, 3.143], [7.815, 8.146, 3.306], [0.226, 0.007, 5.54], [10.727, 0.982, 2.642], [9.264, 2.591, 0.385], [0.225, 4.125, 4.245], [2.118, 1.144, 0.447], [10.598, 9.329, 3.644], [4.786, 1.359, 6.892], [6.836, 5.581, 2.593], [8.134, 0.569, 1.666], [2.484, 6.113, 11.139], [0.514, 8.269, 7.202]], "Si": [[3.768, 0.27, 7.555], [3.713, 5.049, 4.876], [10.047, 8.158, 7.299], [1.056, 3.998, 5.688], [0.507, 9.382, 0.481], [7.975, 4.502, 6.442], [5.55, 4.681, 2.24], [3.856, 5.279, 10.999]]}}, "run_times": ["melt and quench on the learned potential PET-MAD-S 1.6 (with VASP's single points, to correct its pressure), 6 runs (100 to 102 atoms): 5,603 to 6,930 s each on 4 vCPUs (AMD EPYC, Intel Xeon).", "r²SCAN+rVV10 relaxation in VASP, 6 runs (100 to 102 atoms): 343 to 1,553 s each on 16 vCPUs (AMD EPYC, Intel Xeon).", "r²SCAN response to a field in VASP, 4 runs (100 to 102 atoms): 976 to 1,983 s each on 16 vCPUs (AMD EPYC).", "r²SCAN+rVV10 force constants in VASP, 4 runs (100 to 102 atoms): 529 to 798 s each on 16 vCPUs (AMD EPYC, Intel Xeon).", "r²SCAN+rVV10 elastic constants in VASP, 6 runs (100 to 102 atoms): 633 to 1,314 s each on 16 vCPUs (AMD EPYC, Intel Xeon).", "HSE06 levels in VASP, 4 runs (100 to 102 atoms): 142 to 248 s each on 16 vCPUs (AMD EPYC, Intel Xeon).", "r²SCAN optical spectrum in VASP, 4 runs (100 to 102 atoms): 545 to 1,121 s each on 16 vCPUs (AMD EPYC, Intel Xeon)."]}